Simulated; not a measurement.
{"formula": "Y6GaSe5", "space_group": "C2/m", "property": "optical response and colour of a metal", "method": {"name": "r²SCAN", "program": "dft", "known_error": "In our tests on 21 metals, its reflectance near 633 nm missed the measured one by 4 percentage points in the median, but by 19 to 28 in copper, TiN and AuAl₂, and in an earlier test by 38 in VN."}, "notes": ["The spectrum is that of independent particles, without local fields or spin–orbit coupling. The free electrons' damping isn't calculated, but taken as 0.1 eV. The transitions between bands are smeared by 0.1 eV, and their lifetimes, which would smooth peaks and dips, are left out.", "A reflectance is a flat surface's at normal incidence, and the colour is that of its mirror reflection in daylight. They and ε are means over polarisations. The film is free-standing and has that mean ε, and the sunlight is AM1.5G. The sphere is far smaller than the wavelength, and a value for a range is a mean over photon energy.", "The lowest plasmon is taken as the first energy at which ε₁ rises through zero with an ε₂ under 2, or under 5 if that zero is sharp. The strongest peak of energy loss can lie far higher. Over 8 eV ε₁ often grazes zero, so the plasmon can be many eV wide, and another zero could have counted. Its energy hasn't been tested against measurement."], "values": {"unscreened_plasma_energy_of_free_electrons_eV": 4.23, "least_unscreened_plasma_energy_over_polarisations_eV": 4.11, "polarisation_of_plasmon_and_onset": "none, as they are those of the mean ε", "lowest_plasmon_eV": 16.42, "interband_onset_eV": null, "reflectance_percent": {"450 nm": 30, "550 nm": 29, "633 nm": 32, "650 nm": 33}, "permittivity_at_633_nm": {"ε1": 1.2, "ε2": 6.6}, "interband_ε2": {"0.5 eV": 20, "0.75 eV": 5.3, "1 eV": 3.3, "1.25 eV": 3.9, "1.5 eV": 7.6, "2 eV": 6.3, "3 eV": 5.4, "5 eV": 6.3}, "colour_CIELAB": {"L*": 61, "a*": 2, "b*": 0, "C*": 2}, "sunlight_absorbed_by_an_opaque_piece_percent": 56, "daylight_through_a_10_nm_film_percent": 54, "width_of_hyperbolic_range_eV": 0.0, "absorption_of_a_small_sphere_in_water_um2_per_um3": {"400 to 700 nm": 23, "700 to 1350 nm": 16}, "mean_interband_ε2_from_800_to_2500_nm": 6.0}, "structure": {"cell": {"a": 7.109, "b": 12.307, "c": 7.104, "beta": 109.43}, "sites": [["Y", "4i", 0.241, 0, 0.7565], ["Y", "8j", 0.2418, 0.1612, 0.2423], ["Ga", "2a", 0, 0, 0], ["Se", "2d", 0, 0.5, 0.5], ["Se", "4g", 0, 0.3339, 0], ["Se", "4h", 0, 0.1705, 0.5]], "relaxed_in": "r²SCAN", "starting_structure": "a calculated one from the Alexandria database"}, "ground_state": {"method": "r²SCAN", "program": "dft", "energy_above_hull_meV_per_atom": 0, "magnetic_order": "none"}, "notes_on_the_results": {"notes": ["The free electrons' plasma energy is 4.23 eV (4.3 at 39° from c, 4.2 along b and 4.1 at 19° from a). The mean ε₁ first rises through zero at 1.34 eV, but with an ε₂ of 5.9 that is too damped to count as a plasmon. The lowest zero that is sharp, or has little loss, is the plasmon at 16.42 eV.", "Up to 8 eV, the mean ε₂ of the transitions between bands has local peaks of 7.9 at 1.6 eV and 7.5 at 6.5 eV. It is already over 1 at 0.3 eV, the lowest energy that is looked at, so no onset is given. A clear window, in which it stays under 1 just above the plasmon, is looked for only where the plasmon lies under 5 eV.", "Between 0.5 and 5 eV, a small sphere of it in water absorbs with its most prominent peak at 1.21 eV, where its cross-section for each volume is 29 μm² per μm³ and ε is −3.6 + 4.0i for the polarisation that absorbs most. The sphere's plasmon needs ε₁ near −3.5 and a small ε₂.", "From 1.32 eV to 1.51 eV, ε₁ is negative for one polarisation and positive for another, and that is the widest of several such stretches. But to count as hyperbolic it has to be larger in size than ε₂ in both, and no such range is 0.05 eV wide. Within that stretch it comes nearest at 1.35 eV, where ε is −0.80 + 6.7i at 30° from c and 0.73 + 5.8i at 10° from a."]}, "run_times": {"this_property": ["r²SCAN single point with independent-particle optics (12 atoms, 6×6×6 k-mesh, 193 bands, k·p interpolation between the k-points): 73 s on 16 vCPUs (AMD EPYC)."]}}